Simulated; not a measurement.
{"formula": "Li6Br5Cl", "space_group": "C2/m", "property": "orbital make-up of the electronic states", "method": {"name": "r²SCAN, with Löwdin's projections of the states", "program": "our DFT code", "known_error": "In our tests on 61 crystals, our DFT code and VASP agreed within 0.05 eV on a centre and 1 point on a share nine times in ten, but another choice of orbitals often changes a share by 10 to 60% of itself, and typically moves a centre by 0.1 eV, or by 0.3 for an early metal's d and 0.7 for a metal's p."}, "notes": ["Our DFT code projects the states on free atoms' orbitals, made orthogonal by Löwdin's method, and our own script averages over energy, so counts and shares are approximate.", "A shell's centre is the mean energy of the middle 80% of its filled states, over all its element's atoms, and its marks are the means around their 10% and 90% points. Its count includes its share of the bonds, so a formally empty shell has one too.", "Energies are from the valence-band top, and states are counted down to −17 eV. A shell may have gaps between its marks, so its centre is a mean and needn't be a level. Weight in a distant band can pull a mark far out, and the centre too.", "The shares of the highest filled and the lowest empty state are means over any states that are degenerate with them. Those within 0.3 eV can differ, since a flatter band nearby can outweigh that state.", "These states are calculated without spin–orbit coupling, which would split Br 4p.", "The remaining notes are on the crystal's structure and ground state.", "The gap of a halide in r²SCAN is typically 25 to 35% too narrow, by our tests."], "caution": "Some of these results are doubtful; see the notes after them.", "values": {"filled_shells": {"Br 4p": {"electrons_per_atom": 5.7, "centre_eV": -1.3, "lower_mark_eV": -2.7, "upper_mark_eV": -0.3}, "Cl 3p": {"electrons_per_atom": 5.8, "centre_eV": -1.98, "lower_mark_eV": -2.8, "upper_mark_eV": -0.9}}, "shares_within_0.3_eV_of_the_valence_band_top_percent": {"Br 4p": 97, "Cl 3p": 2, "the rest": 1}, "shares_within_0.3_eV_of_the_conduction_band_bottom_percent": {"Br 4p": 2, "the rest": 98}, "shares_of_the_highest_filled_state_percent": {"Br 4p": 100}, "shares_of_the_lowest_empty_state_percent": {"the rest": 100}}, "structure": {"cell": {"a": 6.643, "b": 11.509, "c": 6.639, "beta": 109.46}, "sites": [["Li", "4i", 0.2597, 0, 0.7446], ["Li", "8j", 0.2427, 0.3391, 0.7456], ["Br", "2a", 0, 0, 0], ["Br", "4g", 0, 0.3342, 0], ["Br", "4h", 0, 0.167, 0.5], ["Cl", "2d", 0, 0.5, 0.5]], "relaxed_in": "r²SCAN", "starting_structure": "a calculated one from the Alexandria database"}, "ground_state": {"method": "r²SCAN", "program": "our DFT code", "energy_above_hull_meV_per_atom": 11, "magnetic_order": "none"}, "notes_on_the_results": {"notes": ["The rest of the states lies in shells that aren't named, such as most elements' outer s, or in no orbital, as between the atoms. At the conduction-band bottom it is so large that the named shells are a poor description. Most metals' empty p shells aren't projected on, so their neighbours' counts and shares take in part of that weight."]}, "run_times": {"this_property": ["Our DFT code, r²SCAN single point with density of states (12 atoms, 100 k-points, 900-point k-mesh for the density of states): 20 s on 16 vCPUs (Intel Xeon)."]}}